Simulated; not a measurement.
{"formula": "Sc3CSb", "space_group": "Pm-3m", "property": "electron–phonon coupling and superconductivity", "method": {"name": "An attempt at harmonic phonons and their coupling to the electrons by linear response in PBEsol, with spin–orbit coupling, and then at the isotropic Eliashberg equations, with an assumed μ* of 0.13, the conventional value (arXiv:cond-mat/9604124), which we take at the phonons' root mean square energy", "program": "dft"}, "notes": ["The second relaxation has no spin–orbit coupling.", "It's in PBEsol since we don't run r²SCAN's linear response with spin–orbit coupling."], "caution": "Some of these results are doubtful; see the notes after them.", "structure": {"cell": {"a": 4.513}, "sites": [["Sc", "3c", 0, 0.5, 0.5], ["C", "1b", 0.5, 0.5, 0.5], ["Sb", "1a", 0, 0, 0]], "relaxed_in": "r²SCAN", "starting_structure": "a calculated one, made by putting other elements into a structure from the Materials Project or the Crystallography Open Database and relaxing it with the learned potential PET-OMat"}, "values": {"electron_phonon_coupling_lambda": null, "superconducting_temperature_K": null}, "ground_state": {"method": "r²SCAN", "program": "dft", "energy_above_hull_meV_per_atom": 0, "magnetic_order": "none"}, "notes_on_the_results": {"notes": ["No value is given. In PBEsol it has an imaginary harmonic phonon, of 2.8i meV at q = (0.5, 0.5, 0) in the reciprocal axes of the cell that is given, but the energy's curvature along that mode is only −0.082 eV/Å². That is small enough to be an error of the meshes or the functional. In that phonon, Sc has 100% of the atoms' mean square displacement. Of the mean square motion between Sc and its nearest neighbours (C), nearly all is across the bonds. There were 3 runs, in which the phonons' mesh, the k-points and the Fermi surface's mesh stood for supercells of the following widths. At 13, 40 and 98 Å, some phonons came out imaginary between the calculated wavevectors, and λ was 0.44. At 15, 46 and 124 Å, a calculated phonon was imaginary, at 2.8i meV. At 15, 62 and 124 Å, the same happened. The last run that gave numbers is the one at 13, 40 and 98 Å.", "The run's numbers follow all the same. They may be far off.", "The DFT code relaxed the crystal again in PBEsol, where its volume is 2.9% smaller. Linear response gave its harmonic phonons and their coupling to the electrons, with spin–orbit coupling, on a mesh that stands for a supercell 13 Å wide. The electrons' smearing of 0.4 eV, with which the phonons were calculated, can hide a weak charge-density wave. For the sums over the Fermi surface, the phonons and their coupling were interpolated onto a much denser mesh.", "Coupling: λ = 0.44, with 0.59 states per eV per atom at PBEsol's Fermi level. The phonons that couple have a logarithmic mean of 20.3 meV and a root mean square of 28.5 meV, so λ⟨ω²⟩ = 360 meV². That product goes inversely as the mass of the atoms that move, so it weighs light atoms most, and compares the strength of scattering only between crystals of like masses. The highest phonon is 67.1 meV.", "Phonons under 20.1 meV give half of λ. By wavevector, the 37% of the zone that couples most strongly gives half. The three lowest of the 15 branches give 23%. By the atoms that move, Sc gives 0.33, C gives 0.04 and Sb gives 0.07.", "Transition: the isotropic Eliashberg equations give 0.77 K with an assumed repulsion of μ* = 0.13 at the phonons' root mean square energy, 1.5 K with 0.10 and 0.33 K with 0.16. McMillan's formula gives 0.90 K, and Allen and Dynes's 0.91 K.", "The anisotropic equations, which let the gap vary over the Fermi surface as it can in a clean crystal, and follow the density of states away from the Fermi level, give 1.5 K. At a quarter of that temperature, the middle 90% of the states at the Fermi level have gaps of 0.16 to 0.32 meV, a spread of 79% of their mean.", "The coupling makes the electrons 1 + λ = 1.44 times as heavy, and with that their heat capacity over the temperature is γ = 10.11 mJ/(mol K²) per formula unit. The bands alone give a plasma energy of E = 3.9 eV and a Fermi speed of v = 0.42 × 10⁶ m/s, in the mean over directions. Without defects, the London penetration depth is then ħc√(1 + λ)/E = 60 nm. Mitrović's fit gives a superconducting gap of Δ = 0.117 meV for the isotropic transition, and so a coherence length of ħv/(πΔ(1 + λ)) = 526 nm.", "With an eighth of the points on the mesh for the Fermi surface, λ comes out 3% lower, and the transition 0.1 K lower. The full mesh's density of states is within 3% of the converged one. These numbers are from the run at 13, 40 and 98 Å. The phonons were calculated directly at none of the wavevectors that would double the primitive cell, so an instability there could be missed. The usual correction of the interpolated phonons, from a finer mesh of k-points, couldn't be had, so they are interpolated plainly, which can put λ a fifth or more off."], "on_the_method": {"known_error": "In our tests on 11 heavy superconductors it gave 0.4 to 3.4 times the measured transition temperatures, and typically 0.8 times. Those runs had passed the checks that this one failed."}}, "run_times": {"this_property": ["PBEsol single point, 2 runs (5 atoms): 5 s (5×5×5 k-mesh) and 7 s (11×11×11 k-mesh) on 4 vCPUs (Intel Xeon).", "PBEsol relaxation (5 atoms, 500 k-points, 5 steps): 11 s on 4 vCPUs (Intel Xeon).", "PBEsol+SOC DFPT electron–phonon coupling with its ground state, Boltzmann resistivity and Eliashberg equations (5 atoms, 9×9×9 k-mesh, 3×3×3 q-mesh, 22×22×22 fine k- and q-mesh): 5.8 min on 60 vCPUs (Intel Xeon).", "PBEsol+SOC DFPT electron–phonon coupling with its ground state, Boltzmann resistivity and Eliashberg equations, stopped early after an imaginary phonon, 2 runs (5 atoms, 32-point q-mesh): 2.0 min (864 k-points) and 3.6 min (2,048 k-points) on 60 vCPUs (Intel Xeon).", "Together these used 11 vCPU-hours."]}}